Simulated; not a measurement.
{"formula": "TiRuAs", "space_group": "P-62m", "property": "electric field gradients and quadrupole couplings", "method": {"name": "r²SCAN", "program": "dft", "known_error": "In our tests on 74 crystals, 83 quadrupole couplings of various elements lay typically 10% from the measured ones, and within 25% four times in five, though small ones can be far off."}, "notes": ["The gradients are for atoms at rest. Vzz is the tensor's principal value of largest size. A coupling is the size of eQVzz/h, for the isotope's tabulated quadrupole moment Q (Stone, IAEA, INDC(NDS)-0833, 2021). A site's number counts its element's sites in the structure's order."], "caution": "Some of these results are doubtful; see the notes after them.", "values": {"sites": {"Ti": {"Vzz_1e21_V_per_m2": -2.04, "asymmetry": 0.39, "isotope": "49Ti", "quadrupole_coupling_size_MHz": 12.2, "highest_NQR_line_MHz": 2.58}, "Ru": {"Vzz_1e21_V_per_m2": -3.06, "asymmetry": 0.76, "isotope": "101Ru", "quadrupole_coupling_size_MHz": 34.0, "highest_NQR_line_MHz": 9.36}, "As1": {"Vzz_1e21_V_per_m2": -6.04, "asymmetry": 0.0, "Vzz_axis": "along c", "isotope": "75As", "quadrupole_coupling_size_MHz": 45.4, "highest_NQR_line_MHz": 22.7}, "As2": {"Vzz_1e21_V_per_m2": 0.28, "asymmetry": 0.0, "Vzz_axis": "along c", "isotope": "75As", "quadrupole_coupling_size_MHz": 2.12, "highest_NQR_line_MHz": 1.06}}}, "structure": {"cell": {"a": 6.404, "c": 3.776}, "sites": [["Ti", "3f", 0.4187, 0, 0], ["Ru", "3g", 0.7507, 0, 0.5], ["As", "1a", 0, 0, 0], ["As", "2d", "1/3", "2/3", 0.5]], "relaxed_in": "r²SCAN", "starting_structure": "a calculated one from the Open Quantum Materials Database"}, "ground_state": {"method": "r²SCAN", "program": "dft", "energy_above_hull_meV_per_atom": 35, "magnetic_order": "none"}, "notes_on_the_results": {"notes": ["By Löwdin's projections, As1's p orbital along the axis of Vzz holds 1.23 electrons, and the two across it 1.21 each on average; As2's p orbital along the axis of Vzz holds 1.30 electrons, and the two across it 1.26 each on average. These counts move charge from anions to cations, so they compare only between sites with like neighbours, and to about 0.03 electron. In our tests an imbalance of under 0.2 electron followed the gradient poorly.", "At Ti and Ru, a coarser mesh of k-points may change the gradient by up to a quarter, or by 0.04 × 10²¹ V/m² where it is small.", "The remaining notes are on the crystal's structure and ground state.", "Another structure of this formula, one from the Materials Project in space group Ima2, lies 15 meV per atom below the crystal."]}, "run_times": {"this_property": ["r²SCAN single point with electric field gradients (9 atoms, 3,718 k-points): 28 s on 16 vCPUs (AMD EPYC).", "r²SCAN single point with electric field gradients (9 atoms, 1,700 k-points): 49 s on 4 vCPUs (AMD EPYC).", "r²SCAN single point (9 atoms, 832 k-points): 34 s on 4 vCPUs (AMD EPYC).", "Together these used 13 vCPU-minutes."]}}